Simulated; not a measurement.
{"formula": "Pd4Cu5Sb", "space_group": "P-1", "property": "electric field gradients and quadrupole couplings", "method": {"name": "r²SCAN", "program": "our DFT code", "known_error": "In our tests on 74 crystals, 83 quadrupole couplings of various elements lay typically 10% from the measured ones, and within 25% four times in five, though small ones can be far off."}, "notes": ["The gradients are for atoms at rest. Vzz is the tensor's principal value of largest size. A coupling is the size of eQVzz/h, for the isotope's tabulated quadrupole moment Q (Stone, IAEA, INDC(NDS)-0833, 2021). A site's number counts its element's sites in the structure's order.", "Spin–orbit coupling is left out, which can move the gradients at and beside Sb. In our tests it moved some heavy elements' by next to nothing, and Bi's in Bi₂Se₃ by over half."], "caution": "Some of these results are doubtful; see the notes after them.", "values": {"sites": {"Pd1": {"Vzz_1e21_V_per_m2": 4.72, "asymmetry": 0.41, "isotope": "105Pd", "quadrupole_coupling_size_MHz": 75.4, "highest_NQR_line_MHz": 21.9}, "Pd2": {"Vzz_1e21_V_per_m2": 5.41, "asymmetry": 0.25, "isotope": "105Pd", "quadrupole_coupling_size_MHz": 86.4, "highest_NQR_line_MHz": 25.6}, "Cu1": {"Vzz_1e21_V_per_m2": 4.34, "asymmetry": 0.44, "Vzz_axis": "at 71° to its shortest bond (to Cu)", "isotope": "63Cu", "quadrupole_coupling_size_MHz": 23.1, "highest_NQR_line_MHz": 11.9}, "Cu2": {"Vzz_1e21_V_per_m2": 2.07, "asymmetry": 0.7, "Vzz_axis": "at 71° to its shortest bond (to Pd)", "isotope": "63Cu", "quadrupole_coupling_size_MHz": 11.0, "highest_NQR_line_MHz": 5.95}, "Cu3": {"Vzz_1e21_V_per_m2": 1.36, "asymmetry": 0.76, "Vzz_axis": "along its bonds to Cu and Sb", "isotope": "63Cu", "quadrupole_coupling_size_MHz": 7.25, "highest_NQR_line_MHz": 3.96}, "Sb": {"Vzz_1e21_V_per_m2": 9.64, "asymmetry": 0.73, "isotope": "121Sb", "quadrupole_coupling_size_MHz": 127, "highest_NQR_line_MHz": 35.0}}}, "structure": {"cell": {"a": 4.55, "b": 5.397, "c": 6.134, "alpha": 76.42, "beta": 74.17, "gamma": 76.66}, "sites": [["Pd", "2i", 0.1911, 0.8032, 0.6072], ["Pd", "2i", 0.3855, 0.6112, 0.2021], ["Cu", "1a", 0, 0, 0], ["Cu", "2i", 0.2127, 0.2897, 0.5907], ["Cu", "2i", 0.4149, 0.085, 0.204], ["Sb", "1c", 0, 0.5, 0]], "relaxed_in": "r²SCAN", "starting_structure": "a calculated one from the Alexandria database"}, "ground_state": {"method": "r²SCAN", "program": "our DFT code", "energy_above_hull_meV_per_atom": 44, "magnetic_order": "none"}, "notes_on_the_results": {"notes": ["By Löwdin's projections, Cu1's d orbitals hold 9.78 electrons, and dxy + dx²−y² − (dxz + dyz)/2 − dz² is +0.04, with z along the axis of Vzz; Cu2's d orbitals hold 9.79 electrons, and dxy + dx²−y² − (dxz + dyz)/2 − dz² is +0.01, with z along the axis of Vzz; Cu3's d orbitals hold 9.80 electrons, and dxy + dx²−y² − (dxz + dyz)/2 − dz² is +0.01, with z along the axis of Vzz. These counts move charge from anions to cations, so they compare only between sites with like neighbours, and to about 0.03 electron. A positive imbalance makes Vzz more positive, but uneven p orbitals, which aren't counted, often outweigh it.", "The gradient at Pd1 and Pd2 is what is left of large parts that cancel. In our repeats of gradients over 0.3 × 10²¹ V/m² that passed our other checks, our DFT code's and VASP's sizes differed by over a quarter at 3 of 36 sites of Pd and 12 of 55 of Pt.", "At Pd1, Pd2 and Sb, a coarser mesh of k-points may change the gradient by up to a quarter, or by 0.04 × 10²¹ V/m² where it is small."]}, "run_times": {"this_property": ["Our DFT code, r²SCAN single point with electric field gradients, 2 runs (10 atoms): 59 s (1,350 k-points) and 3.2 min (2,926 k-points) on 16 vCPUs.", "Our DFT code, r²SCAN single point (10 atoms, 616 k-points): 42 s on 16 vCPUs (AMD EPYC).", "Together these used 78 vCPU-minutes."]}}